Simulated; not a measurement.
{"formula": "Co2AsP", "space_group": "Pmn2_1", "property": "magnetic ground state among collinear orders", "method": {"name": "r²SCAN", "program": "dft", "known_error": "On metals of V to Ni other than oxides and halides in our tests, it told rightly whether a magnet has a net moment or is an antiferromagnet in 82 of 96, made strong magnets' net moments 14% too large on average, and gave moments to 13 of 22 that have no magnetic order. Its competing phases and elements may have used any of our builds. Put on one zero, their energies agreed within 0.13 meV per atom in nine of ten, but about one magnetic run in fifty ended in another state."}, "notes": ["The moments are spins alone, and a site's is that within a sphere whose radius is about 0.4 of its atom's shortest bond.", "A label such as Co1 counts that element's sites, in the structure's order.", "The polarisation is averaged over about 0.1 eV.", "Moments that are too large can reverse the polarisation's sign, as they do in iron.", "r²SCAN puts the magnetic metals Cr, Fe and Co too low in energy beside many of their compounds, so one that has been made can seem unstable, most of all where that element is among its competing phases.", "In our tests r²SCAN made most magnetic metals' net moments too large, a few by over half. A weak moment can be several times too large, and even a large one may not be real."], "caution": "Some of these results are doubtful; see the notes after them.", "structure": {"cell": {"a": 3.345, "b": 5.152, "c": 5.684}, "sites": [["Co", "2a", 0, 0.2386, 0], ["Co", "2a", 0, 0.7635, 0.0959], ["As", "2a", 0, 0.5524, 0.7151], ["P", "2a", 0, 0.0501, 0.3827]], "relaxed_in": "r²SCAN", "starting_structure": "a calculated one from the Open Quantum Materials Database"}, "values": {"magnetic_order": "ferromagnetic", "kind_of_order_is_decided_in_this_method": true, "net_moment_μB_per_formula_unit": 0.63, "magnetisation_T": 0.15, "site_moments_μB": {"Co1": 0.37, "Co2": 0.31}, "spin_polarisation_at_fermi_level_percent": 47, "list_of_orders": [{"order": "parallel spins", "energy_meV_per_magnetic_atom": 0}, {"order": "spins opposed in all of the Co1–Co2 pairs at 2.51 Å, none at 2.76 Å, none at 2.84 Å, none of the Co1–Co1 pairs at 3.35 Å and none at 5.68 Å", "energy_meV_per_magnetic_atom": 7.8}, {"order": "spins opposed in none of the Co1–Co2 pairs at 2.51 Å, none at 2.76 Å, half at 2.84 Å, all of the Co1–Co1 pairs at 3.35 Å and all at 5.68 Å", "energy_meV_per_magnetic_atom": 9.1}]}, "ground_state": {"method": "r²SCAN", "program": "dft", "energy_above_hull_meV_per_atom": 76}, "notes_on_the_results": {"notes": ["By their coarse meshes of k-points, the list's energies can be several meV off.", "DFT often gives a metal weak moments that the real one lacks, so this one's may not be real.", "This is the lowest state found from 16 collinear starts. The list's distances and energies, per Co, are from rougher runs with fewer k-points, on the structure relaxed from parallel spins. With the two compared states relaxed and with the full k-points, the best other state (spins opposed in none of the Co1–Co2 pairs at 2.51 Å, none at 2.76 Å, half at 2.84 Å, all of Co1–Co1 at 3.35 Å and all at 5.68 Å) lies 7.0 meV per Co higher. The list leaves out further states, from +10.9 up."]}}